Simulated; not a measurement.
{"formula": "SrRhSi", "space_group": "P4/nmm", "property": "plasma frequency and Fermi velocity", "method": {"name": "r²SCAN+rVV10", "program": "The DFT code and BoltzTraP2 26.3.1", "known_error": "In our tests on 28 metals, its plasma frequencies missed the measured ones by 13% in the median and were mostly too high, most of all in the magnets Fe and FeSn, at 1.7 and 2.6 times the measured."}, "notes": ["BoltzTraP2 interpolated the bands from 147 irreducible k-points. The sums over the Fermi surface are at 300 K, without spin–orbit coupling. The plasma frequency is Drude's, unscreened. All electrons are taken to have one mean free path λ, which isn't calculated. Correlations that make electrons heavier are left out."], "structure": {"origin_choice": 2, "cell": {"a": 4.066, "c": 8.811}, "sites": [["Sr", "2c", 0.25, 0.25, 0.307], ["Rh", "2a", 0.75, 0.25, 0], ["Si", "2c", 0.25, 0.25, 0.8616]], "relaxed_in": "r²SCAN+rVV10", "starting_structure": "a calculated one from the Open Quantum Materials Database"}, "values": {"plasma_frequency_eV": 3.56, "rms_fermi_velocity_1e5_m_per_s": 5.31, "resistivity_times_mean_free_path_1e-16_ohm_m2": 21.0, "lowest_plasma_frequency_eV": 3.35, "highest_plasma_frequency_eV": 3.95, "resistivity_times_mean_free_path_along_best_axis_1e-16_ohm_m2": 17.7, "resistivity_times_mean_free_path_along_worst_axis_1e-16_ohm_m2": 23.1}, "ground_state": {"method": "r²SCAN+rVV10", "program": "dft", "energy_above_hull_meV_per_atom": 0, "magnetic_order": "none"}, "notes_on_the_results": {"notes": ["The plasma frequency is 3.35 eV in the ab plane and 3.95 along c, with a root mean square of 3.56. On their own k-mesh, these sums have 0.42 states per eV and atom at the Fermi level.", "The resistivity times λ is 23.1 × 10⁻¹⁶ Ω m² in the ab plane and 17.7 along c, with a harmonic mean of 21.0."]}, "run_times": {"this_property": ["r²SCAN+rVV10 single point with band energies, 2 runs (6 atoms, 294 k-points): 13 s (bands at 60 k-points) and 18 s (bands at 147 k-points) on 4 vCPUs (AMD EPYC).", "r²SCAN+rVV10 single point with band energies (6 atoms, 294 k-points, bands at 320 k-points): 11 s on 16 vCPUs (AMD EPYC).", "BoltzTraP2, band interpolation and Boltzmann transport, 2 runs (6 atoms, 4 bands): 4 s (60 irreducible k-points) and 4 s (147 irreducible k-points) on 4 vCPUs (AMD EPYC).", "Together these used 5.5 vCPU-minutes."]}}